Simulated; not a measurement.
{"formula": "NaNpO3", "space_group": "Cc", "property": "Bader charges", "method": {"name": "r²SCAN+U (U = 1 eV on Np), with Bader's analysis of the density", "program": "our DFT code", "known_error": "In our tests on over 100 crystals, our DFT code's and VASP's mean charges of an element differed by 0.01 e in the median, and by about 0.3 e at most, in perchlorates, where our DFT code's match a calculation with all the electrons."}, "notes": ["A Bader charge is not an oxidation state: in a salt it's usually smaller, and in an alloy it also counts how the atoms share the space.", "Our own script averages the atoms' charges, and gives any maximum of the density on a bond between two like atoms of a non-metal or metalloid to those atoms.", "The values leave out spin–orbit coupling.", "The remaining notes are on the crystal's structure and ground state.", "The ground state's moments on neptunium are the spins alone, without the orbital moments that spin–orbit coupling brings. The real moments on neptunium, and their order, may be quite different, or they may vanish.", "An order of f orbitals can distort a crystal far more here than it really does.", "With spin–orbit coupling a gap in r²SCAN+U is usually too narrow, so it needn't be nearer the real one than the gap without.", "r²SCAN+U can choose the wrong magnetic order, or give one to a crystal that really has none."], "caution": "The crystal's structure or ground state is in some doubt; see the notes after the results.", "structure": {"cell": {"a": 9.882, "b": 5.898, "c": 5.859, "beta": 122.74}, "sites": [["Na", "4a", 0, 0.238, 0], ["Np", "4a", 0.2291, 0.25, 0.6874], ["O", "4a", 0.1785, 0.4341, 0.9207], ["O", "4a", 0.2694, 0.077, 0.4334], ["O", "4a", 0.4795, 0.3438, 0.9258]], "relaxed_in": "r²SCAN+U (U = 1 eV on Np)", "starting_structure": "a calculated one, made by putting other elements into a structure from the Materials Project or the Crystallography Open Database and relaxing it with the learned potential PET-OMat"}, "values": {"mean_charges_e": {"Na": 0.89, "Np": 2.7, "O": -1.2}, "mean_basin_volumes_Å3": {"Na": 8.8, "Np": 15.5, "O": 15.8}}, "ground_state": {"method": "r²SCAN+U", "program": "our DFT code", "energy_above_hull_meV_per_atom": 59, "magnetic_order": "ferromagnetic", "kind_of_order_is_decided_in_this_method": false}, "notes_on_the_results": {"notes": ["The remaining notes are on the crystal's structure and ground state.", "The crystal's relaxation began in space group R3c with 10 atoms in the primitive cell, and didn't keep that symmetry.", "Another structure of this formula, one built by analogy with a form of NaUO₃, in space group Pnma, lies 7 meV per atom below the crystal.", "The magnetic order is undecided, since the lowest states are too close to rank with confidence.", "The gap depends on the order: in r²SCAN+U and on the same k-points, another state, with opposed spins and no net moment, has a gap that is 0.33 eV wider."]}, "run_times": {"this_property": ["Our DFT code, r²SCAN+U single point with Bader charges (10 atoms, 300 k-points, spin-polarised): 50 s on 16 vCPUs (Intel Xeon)."]}}